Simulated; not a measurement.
{"formula": "GeS2", "space_group": "Fdd2", "property": "band gap under pressure", "method": {"name": "r²SCAN+rVV10, from cells of slightly less and more volume with the shape and atoms relaxed, at 0 K", "program": "dft", "known_error": "In our tests of r²SCAN on nine mostly stiff crystals without moments, the gap's dE/d ln V was on average 1.0 eV from the measured one and its dE/dP 7 meV per GPa, though a soft crystal's error per GPa can be many times that."}, "notes": ["The remaining notes are on the crystal's structure and ground state.", "The gap in r²SCAN+rVV10 is typically 20 to 30% too narrow, by our tests."], "caution": "Some of these results are doubtful; see the notes after them.", "structure": {"cell": {"a": 11.76, "b": 22.523, "c": 6.891}, "sites": [["Ge", "8a", 0, 0, 0], ["Ge", "16b", 0.1241, 0.1124, 0.2663], ["S", "16b", 0.0498, 0.4258, 0.3033], ["S", "16b", 0.0597, 0.3717, 0.8171], ["S", "16b", 0.0908, 0.2712, 0.4115]], "relaxed_in": "r²SCAN+rVV10", "starting_structure": "a calculated one from the Materials Project"}, "values": {"gap_slope_with_pressure_meV_per_GPa": -6.4, "gap_slope_with_log_volume_eV": 0.13, "least_direct_gap_slope_with_log_volume_eV": 0.26, "hydrostatic_bulk_modulus_GPa": 20.2}, "measured": ["Measured on GeS2 (amorphous): bulk modulus 13.5 GPa."], "ground_state": {"method": "r²SCAN+rVV10", "program": "dft", "energy_above_hull_meV_per_atom": 7, "band_gap_eV": 2.72, "magnetic_order": "none"}, "notes_on_the_results": {"notes": ["With 2% less and more volume (steps of 0.02 in ln V), and the shape and atoms relaxed, the pressure changes by +0.45 and −0.36 GPa, which is a bulk modulus of 20.2 GPa. Each 1% of volume changes a by 0.06%, b by 0.19% and c by 0.75%.", "The r²SCAN+rVV10 gap changes by −2 meV when squeezed and by +3 meV when stretched, so dE/d ln V is 0.13 eV and dE/dP is −6.4 meV per GPa.", "The least direct gap changes by −5 meV when squeezed and by +6 meV when stretched, so its dE/d ln V is 0.26 eV and its dE/dP is −12.9 meV per GPa.", "A slope of under 1 eV in the volume is within the method's error, so even its sign is unsure.", "The remaining notes are on the crystal's structure and ground state.", "The crystal lies 7 meV per atom above another structure of this formula, a measured one (COD 1528803) in space group I-42d."]}, "run_times": {"this_property": ["r²SCAN+rVV10 relaxation in a fixed cell, 8 runs (18 atoms, 96 k-points): from 30 s (1 step) to 3.6 min (5 steps) on 16 vCPUs, summing to 12 min.", "r²SCAN+rVV10 single point with band energies, 3 runs (18 atoms, 20 k-points, bands at 27 k-points): 13 to 37 s each on 16 vCPUs (AMD EPYC), summing to 79 s.", "Together these used 3.5 vCPU-hours."]}}